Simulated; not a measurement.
{"formula": "AgAuZn2", "space_group": "Fm-3m", "property": "relaxed structure and formation energy", "method": {"name": "r²SCAN", "program": "dft", "known_error": "On alloys and other crystals with few anions or none in our tests, it missed measured formation enthalpies by 0.05 eV per atom and volumes by 1.5% on average. Its competing phases and elements may have used any of our builds. Put on one zero, their energies agreed within 0.13 meV per atom in nine of ten, but about one magnetic run in fifty ended in another state."}, "notes": ["The values with spin–orbit coupling rest on a further run, with no atom moved. All the others leave it out.", "The hull is built from a list of measured and predicted phases of these elements, in the same method. Most of those were relaxed by a learned potential and then loosely by DFT, which in a few left the potential's cell as it was.", "In our tests the cohesive energies of 22 transition metals missed by 0.4 eV per atom on average, and a compound carries its elements' errors in proportion.", "The states at the Fermi level are averaged over about 0.1 eV.", "The formation energy is relative to fcc Ag, fcc Au and hcp Zn."], "caution": "Some of these results are doubtful; see the notes after them.", "structure": {"cell": {"a": 6.283}, "sites": [["Ag", "4a", 0, 0, 0], ["Au", "4b", 0.5, 0.5, 0.5], ["Zn", "8c", 0.25, 0.25, 0.25]], "relaxed_in": "r²SCAN", "before_relaxation": {"source": "a calculated one from the Open Quantum Materials Database", "space_group": "Pmmn", "origin_choice": 2, "cell": {"a": 4.579, "b": 6.132, "c": 4.59}, "sites": [["Ag", "2a", 0.25, 0.25, 0.2263], ["Au", "2b", 0.25, 0.75, 0.2316], ["Zn", "4e", 0.25, 0.0003, 0.7272]]}}, "values": {"formation_energy_eV_per_atom": -0.158, "energy_above_hull_meV_per_atom": 0, "cohesive_energy_eV_per_atom": 2.47, "band_gap_eV": 0.0, "states_at_fermi_level_per_eV_per_atom": 0.23, "unenhanced_sommerfeld_coefficient_mJ_per_K2_per_mol_of_atoms": 0.54, "density_g_per_cm3": 11.66, "volume_Å3_per_atom": 15.5, "magnetic_order": "none", "formation_energy_with_spin_orbit_eV_per_atom": -0.167, "band_gap_with_spin_orbit_eV": 0.0, "states_at_fermi_level_with_spin_orbit_per_eV_per_atom": 0.23, "dimensions_of_bonding": 3, "is_polar": false, "nearest_neighbours_Å": {"Ag–Zn": 2.72, "Au–Zn": 2.72}, "neighbours": {"Ag": "8 Zn at 2.72 Å and 6 Au at 3.14 Å", "Au": "8 Zn at 2.72 Å and 6 Ag at 3.14 Å", "Zn": "4 Ag at 2.72 Å, 4 Au at 2.72 Å and 6 Zn at 3.14 Å"}, "lowest_mixture_of_other_formulas": [{"formula": "AgAuZn", "space_group": "P6_3/mmc", "share_of_atoms": 0.45, "formation_energy_eV_per_atom": -0.169, "structure_is_by_analogy": true}, {"formula": "AuZn3", "space_group": "Pm-3n", "share_of_atoms": 0.4, "formation_energy_eV_per_atom": -0.18, "structure_is_from": "the Materials Project"}, {"formula": "Ag2Zn", "space_group": "P-62m", "share_of_atoms": 0.15, "formation_energy_eV_per_atom": -0.038, "structure_is_from": "Alexandria"}], "energy_above_that_mixture_meV_per_atom": -5}, "measured": ["Measured at an unlisted temperature: a = 6.296 Å (Muldawer, Acta Crystallographica 20, 594, 1966; COD 2310025). The relaxed volume is 0.6% smaller.", "Measured: volume 15.60 Å³/atom (diffraction)."], "notes_on_the_results": {"notes": ["DFT reaches this structure both by itself and after a learned potential has taken the relaxation's first steps. No distortion of lower symmetry was looked for, except any that an order of spins or orbitals brings, so the crystal may be unstable against one.", "The crystal's relaxation began in space group Pmmn with 8 atoms in the primitive cell, and ended within 0.03 Å of the higher symmetry of space group Fm-3m.", "Learned potentials relaxed some other structures of this formula and put them higher, and DFT didn't calculate them, so one may still be lower. The nearest is in space group Pmmn, and is estimated to lie about 10 meV per atom higher.", "The relaxed crystal is itself among the listed phases, one from the Materials Project, and the Materials Project or the COD lists a sample in its space group.", "No lower state came from starting with parallel spins."]}, "run_times": {"relaxation_and_ground_state": ["The learned potential PET-MAD, first guess at the structure, which DFT may not use (8 atoms): 13 s on 4 vCPUs (AMD EPYC).", "r²SCAN single point, 9 runs: from 6 s (4 atoms, 5×5×5 k-mesh, spin-polarised) to 18 s (8 atoms, 240 k-points, spin-polarised, light settings) on 4 vCPUs (AMD EPYC), summing to 87 s.", "r²SCAN relaxation, 5 runs: from 8 s (8 atoms, 294 k-points, 4 steps) to 21 s (8 atoms, 756 k-points, 9 steps) on 16 vCPUs (AMD EPYC), summing to 83 s.", "r²SCAN relaxation, 3 runs: from 11 s (4 atoms, 600 k-points, 5 steps) to 18 s (8 atoms, 120 k-points, 7 steps) on 4 vCPUs (AMD EPYC), summing to 46 s.", "r²SCAN single point with band energies (4 atoms, 9×9×9 k-mesh, bands at 132 k-points): 6 s on 4 vCPUs (AMD EPYC).", "r²SCAN single point with density of states (4 atoms, 13×13×13 k-mesh): 9 s on 4 vCPUs (AMD EPYC).", "r²SCAN+SOC single point with density of states (4 atoms, 13×13×13 k-mesh): 10 s on 16 vCPUs (AMD EPYC).", "Together these used 36 vCPU-minutes."]}}